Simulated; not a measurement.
{"formula": "Sr3LaSi8", "space_group": "P-4m2", "property": "electric field gradients and quadrupole couplings", "method": {"name": "r²SCAN", "program": "dft", "known_error": "In our tests on 74 crystals, 83 quadrupole couplings of various elements lay typically 10% from the measured ones, and within 25% four times in five, though small ones can be far off."}, "notes": ["The gradients are for atoms at rest. Vzz is the tensor's principal value of largest size. A coupling is the size of eQVzz/h, for the isotope's tabulated quadrupole moment Q (Stone, IAEA, INDC(NDS)-0833, 2021). A site's number counts its element's sites in the structure's order."], "caution": "Some of these results are doubtful; see the notes after them.", "structure": {"cell": {"a": 4.447, "c": 13.705}, "sites": [["Sr", "1a", 0, 0, 0], ["Sr", "2g", 0, 0.5, 0.2492], ["La", "1c", 0.5, 0.5, 0.5], ["Si", "2e", 0, 0, 0.4163], ["Si", "2f", 0.5, 0.5, 0.0847], ["Si", "2g", 0, 0.5, 0.6635], ["Si", "2g", 0, 0.5, 0.8339]], "relaxed_in": "r²SCAN", "starting_structure": "a calculated one, made by putting other elements into a structure from the Materials Project or the Crystallography Open Database and relaxing it with the learned potential PET-OMat"}, "values": {"sites": {"Sr1": {"Vzz_1e21_V_per_m2": -0.76, "asymmetry": 0.0, "isotope": "87Sr", "quadrupole_coupling_size_MHz": 5.61, "highest_NQR_line_MHz": 0.935}, "Sr2": {"Vzz_1e21_V_per_m2": -0.91, "asymmetry": 0.16, "isotope": "87Sr", "quadrupole_coupling_size_MHz": 6.73, "highest_NQR_line_MHz": 1.12}, "La": {"Vzz_1e21_V_per_m2": -2.17, "asymmetry": 0.0, "Vzz_axis": "along c", "isotope": "139La", "quadrupole_coupling_size_MHz": 10.8, "highest_NQR_line_MHz": 2.32}, "Si1": {"Vzz_1e21_V_per_m2": 3.76, "asymmetry": 0.61}, "Si2": {"Vzz_1e21_V_per_m2": 4.21, "asymmetry": 0.87}, "Si3": {"Vzz_1e21_V_per_m2": 4.23, "asymmetry": 0.84}, "Si4": {"Vzz_1e21_V_per_m2": 4.01, "asymmetry": 0.95}}}, "ground_state": {"method": "r²SCAN", "program": "dft", "energy_above_hull_meV_per_atom": 3, "magnetic_order": "none"}, "notes_on_the_results": {"notes": ["At Sr1, Sr2, Si1, Si2, Si3 and Si4, a coarser mesh of k-points may change the gradient by up to a quarter, or by 0.04 × 10²¹ V/m² where it is small.", "Where the asymmetry is near 1, Vzz's sign and axis say little."]}, "run_times": {"this_property": ["r²SCAN single point with electric field gradients (12 atoms, 726 k-points): 9 s on 16 vCPUs (AMD EPYC).", "r²SCAN single point with electric field gradients (12 atoms, 324 k-points): 23 s on 4 vCPUs (AMD EPYC).", "Together these used 3.9 vCPU-minutes."]}}